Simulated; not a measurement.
{"defect": "a vacancy of O", "passivant": "H", "place": "0.5 Å into the amorphous HfO₂ from interface 1, amorphous La₂O₃ under amorphous HfO₂", "stack": "amorphous La₂O₃ on amorphous HfO₂", "series": ["the passivants of one O vacancy (at O190, a vacancy of O) in a stack of amorphous La₂O₃ on amorphous HfO₂, by the passivant"], "model": "The clean cell has 210 atoms and is 11.0 × 11.0 Å in the plane. It repeats 13 Å of amorphous La₂O₃ and 12 Å of amorphous HfO₂, with no vacuum. The periodic stack has 13 Å of amorphous La₂O₃ and 12 Å of amorphous HfO₂, with two abrupt interfaces and no hydrogen. Both glasses were melted and quenched together, with walls to keep their cations from mixing, on the learned potential NEP89, and then annealed on the learned potential PET-MAD, while a restraint kept the layers from polarising along the normal. This one was chosen from 8 that r²SCAN relaxed, by their energies, gaps, built-in fields and odd coordinations. r²SCAN aged it by keeping whichever of 280 local disturbances lowered it, and relaxed its atoms and its period at a fixed area. It is one model of many possible local structures.", "method": "Plane-wave PAW DFT in our DFT code, with waves that fade out about a cutoff of 510 eV and end at 561, the one k-point (¼, ¼, ¼) and 0.01 eV of Gaussian smearing. The meta-GGA r²SCAN and the screened hybrid HSE06 each relaxed all the atoms, at a fixed lattice. The learned potential PET-MAD, which knows no charge, relaxed 40 starts of the bare defect and 46 with the passivant, and proposed their forms. Rough neutral single points, and then the relaxed states' orbitals, suggested which charges could be stable with the Fermi level between about -0.7 and 5.0 eV on HSE06's scale below. No charge past ±4 was tried, nor past ±2 in a cell that differs from the clean one only by an O atom or an added H. r²SCAN relaxed the likeliest forms, and any that were built by rule, with the charge +2, +1, 0, −1 or −2 when bare and +3, +2, +1, 0 or −1 with the passivant. In each charge that the bare defect or the passivated one held, it also relaxed any new form among the lowest two that another learned potential found from those forms and 32 or more distortions. For the bare and the passivated defect that search had two rounds, whose starts and forms are counted together, repeats included. The second had more and other distortions, and handed up to twice as many forms to r²SCAN. Since the first binding energies suggested that the two cells had settled differently, each was then also started from the other's stable states, with the passivant taken out or put in as ions. HSE06 relaxed the lowest of them, and further starts. Each charge's lowest state was then solved again with a free spin and a search for lower electronic states. A charge counts only if it stays at the defect, and its periodic images are removed by this study's own solution of Komsa and Pasquarello's model for layered dielectrics. The single points are only of the charges that HSE06 holds. So small a cell can't show a shallow level. A layer's band edges are calculated apart, in the same functional on a k-mesh, and lined up by the potential at its inner atoms. They are the bulk material's, and lack a thin layer's confinement, though a monolayer's are those of the lone sheet. A crystal's have r²SCAN's shift from spin–orbit coupling, which nothing else has, and a glass's lie in the tails of its bands. No energy has vibrations or temperature.", "known_errors": "Against 10 measured activation energies of H₂'s reaction with dangling bonds and of the H's loss, with zero-point terms, HSE06 was 0.35 eV off on average (16% of their size). That missed our marks, but beat predicting no change between like cases. The others' mean misses were: HISS 0.36 eV (17%), r²SCAN 0.39 eV (18%). At the Si and Ge of a channel, its barriers counted from H₂ in the gas were on average 0.33 eV too low (21%), and its energies to free an H atom 0.48 eV too high (18%). Some of the measured barriers count from H₂ dissolved in the oxide, which could move that first error by 0.1 eV (6%) either way. Those are all in Si, SiGe, SiC or SiO₂, and no other material's, passivant's or step's energy was checked. r²SCAN's anharmonic X–H stretches were on average 2.6% from 12 measured ones, some of them on free surfaces. That failed our check, as it did no better between like cases than predicting no change. Against 10 measured levels of dangling bonds at Si and SiC under SiO₂, HSE06 was 0.58 eV off on average (28% of the gap). That failed our check, as it did no better between like cases than predicting no change. On Si its +1/0 levels were on average 0.31 eV too low (28%), and its 0/−1 levels 0.13 eV too high (12%). On SiC those of a C adatom over a second-layer C, which may not be the measured centre, were 2.01 eV too high (62%). Against 46 measured levels of main-group defects in bulk crystals, placed in the middle of such stacks' channels, HSE06 gave a value for 43, and was 0.13 eV off on average (7% of the gap). That missed our marks, but beat predicting no change between like cases. Against 24 measured levels of transition metals placed likewise, HSE06 was 0.18 eV off on average (13% of the gap). That passed our check. Against 9 measured levels in insulators, which are less surely assigned, HSE06 gave a value for 7, and was 0.54 eV off on average (8% of the insulator's calculated gap), mostly too low. That missed our marks, but beat predicting no change between like cases. Against 36 measured valence offsets at insulators, HSE06 was 0.73 eV off on average (36% of their size), mostly too low. That missed our marks, but beat predicting no change between like cases. HSE06's isotropic hyperfine couplings were a median of 22% from 9 measured ones. That missed our marks, but beat predicting no change between like cases. A 4×4 k-mesh moved r²SCAN's formation energies of seven defects by up to 0.03 eV (about 1%) in a stack on Si that is 12 Å wide, and a Si vacancy's by 0.18 eV (about 5%) in one of 11 Å. The search for forms had one round unless the method says two, and it can miss a lower one, above all in a glass. After one round, a harder search put some charge over 0.1 eV lower in r²SCAN in 18 of 70 random defects, by 0.55 eV on average (19% of those formation energies) and up to 1.3. After two, a third round did so in 8 of 50 others, by 0.47 eV on average (23% of those formation energies) and up to 1.0. A state with fewer than two unpaired electrons had our DFT code's light search for lower electronic states, and its standard one lowered none of 180 such states. In 139 defects, VASP's r²SCAN levels on the same structures differed by 0.02 eV on average (0.8% of the first layer's HSE06 gap). In 73 cases drawn at random, a wider search from another seed found a passivated form over 0.1 eV lower in r²SCAN for 21, by up to 3.44 eV (74% of its binding energy). In 69 cases, VASP's r²SCAN binding energy on the same structures differed by 0.03 eV on average (0.5%).", "notes": ["In HSE06's charge +3 the passivant has left the vacancy's neighbours, and bonds only to O64. The vacancy has itself moved or spread, so that charge's energies and levels include a rearrangement.", "In HSE06's charge +2 the passivant has left the vacancy's neighbours, and bonds only to O81. The vacancy has itself moved or spread, so that charge's energies and levels include a rearrangement.", "This site's other passivants may count from the higher form, so their energies needn't compare with these.", "The lone interstitial: In HSE06's charge +1 it brings the new bonds La26–O64, La35–O80, Hf108–O194, Hf128–O206 and O133–H211. In HSE06's charge −1 it brings the new bonds Hf101–O146, Hf105–H211 and Hf123–H211.", "Where a charge has rebonded, that goes into its binding and reaction energies too.", "Bare: In HSE06's charge +2 the form given has rebonded, so that the defect left the site at which it was made, or spread into the glass. A level to a charge that stayed includes that rearrangement, which needn't be undone when the carrier returns.", "Bare: No vacancy was annealed. An ionic glass can close up around an ionised one, so charge +2 may reach lower forms, which would raise its levels. In two bulk cells of amorphous IGZO, anneals gained 0.5 to 0.9 eV, though much of that may have been the glass's own ageing.", "Bare: A level within about 1 eV of an edge of amorphous HfO₂ may be that of a carrier which the glass traps by itself, beside the defect.", "With the passivant: In HSE06 these atoms have left their sites in the clean stack, by up to 2.6 Å: in charge +3, O43, O64, O69 and O81; in charge +2, O43, O64 and O69. The energies and levels of such a charge include that rearrangement.", "With the passivant: In charge +2 and 0 the atoms ended in different forms in HSE06 and r²SCAN, so part of their difference is one of structure.", "With the passivant: In HSE06's charge +3 and +2 the stack has rebonded well beyond the defect, and an atom over 5 Å away has moved by over 1 Å. Its energy and levels include that rearrangement.", "With the passivant: A level within about 1 eV of an edge of amorphous HfO₂ may be that of a carrier which the glass traps by itself, beside the defect.", "With the passivant: In charge +3 it lies 0.5 Å into the amorphous La₂O₃ from interface 1, amorphous La₂O₃ under amorphous HfO₂."], "conventions": "Edges, levels and orbitals count from each functional's own valence edge of amorphous La₂O₃, where that layer comes nearest to the bare defect, though a lone interstitial inside that layer counts from the edge at its own place. A built-in field makes that edge vary with depth, which moves any energy that changes the charge. A binding energy is what it takes to remove the passivant, and a reaction energy is negative where passivation gives energy off. An energy at an edge or at mid-gap has the Fermi level there in amorphous La₂O₃, and each defect in its lowest held charge. Atoms keep their numbers in the clean stack, added ones follow those, and z runs across the layers. Each near atom is at its periodic image nearest the defect, so a bond may cross the cell's edge. An IAO charge is an atom's charge in our DFT code's intrinsic atomic orbitals.", "band_edges_eV": {"HSE06": {"amorphous La₂O₃": {"valence": 0.0, "conduction": 4.72}, "amorphous HfO₂": {"conduction": 4.87}}, "HISS": {"amorphous La₂O₃": {"valence": 0.0, "conduction": 5.35}, "amorphous HfO₂": {"valence": -0.84, "conduction": 5.52}}, "TASK": {"amorphous La₂O₃": {"valence": 0.0, "conduction": 4.85}, "amorphous HfO₂": {"valence": -0.67, "conduction": 4.64}}, "r²SCAN": {"amorphous La₂O₃": {"valence": 0.0, "conduction": 3.73}, "amorphous HfO₂": {"valence": -0.56, "conduction": 3.88}}}, "binding_energy_eV": {"against a free H atom": {"with both in charge +2": {"HSE06": 0.64, "HISS": 0.59}, "with both in charge +1": {"HSE06": 3.6, "HISS": 3.7, "r²SCAN": 3.68}, "with both in charge 0": {"HSE06": 2.88, "HISS": 2.95, "r²SCAN": 3.04}, "with both in charge −1": {"HSE06": 3.03, "HISS": 3.08, "r²SCAN": 3.12}, "at the valence edge": {"HSE06": 4.6, "HISS": 5.09, "r²SCAN": 3.94}, "at mid-gap": {"HSE06": 2.24, "HISS": 2.41, "r²SCAN": 2.08}, "at the conduction edge": {"HSE06": 2.71, "r²SCAN": 3.12}}, "against interstitial H, as found at one place 3.5 Å into the amorphous HfO₂": {"at the valence edge, where HSE06 gives that the charge +1": {"HSE06": 0.09, "r²SCAN": 0.07}, "at mid-gap, where HSE06 gives that the charge +1": {"HSE06": 0.09, "r²SCAN": 0.07}, "at the conduction edge, where HSE06 gives that the charge −1": {"r²SCAN": -0.06}}}, "reaction_energy_at_mid-gap_eV": {"exchanging atoms with H₂ molecules": {"HSE06": 0.03, "HISS": -0.15, "r²SCAN": 0.26}}, "effect on the gap of amorphous La₂O₃": {"bare, it has a deep level in the gap, with a charge that has rebonded; with the passivant, it has a deep level in the gap, but in charge +3 the passivant has left the vacancy": ["HSE06", "HISS", "TASK", "r²SCAN"]}, "lowest_held_charges_as_the_Fermi_level_rises_through_that_gap": {"bare": {"HSE06": ["+2", "0", "−1", "−2"], "HISS": ["+2", "0", "−1", "−2"], "TASK": ["+2", "0", "−1", "−2"], "r²SCAN": ["+2", "0", "−1"]}, "passivated": {"HSE06": ["+3", "+1", "−1"], "HISS": ["+3", "+1", "−1"], "TASK": ["+3", "+1", "−1"], "r²SCAN": ["+3", "+1", "−1"]}}, "charge_transition_levels_eV": {"bare": {"+2/+1, which are never the lowest together in HSE06": {"HSE06": 4.48, "HISS": 5.12, "TASK": 3.29, "r²SCAN": 3.69}, "+2/0": {"HSE06": 4.05, "HISS": 4.64, "TASK": 3.25, "r²SCAN": 3.33}, "+1/0, which are never the lowest together in HSE06": {"HSE06": 3.62, "HISS": 4.17, "TASK": 3.21, "r²SCAN": 2.97}, "0/−1": {"HSE06": 4.29, "HISS": 4.89, "TASK": 3.58, "r²SCAN": 3.54}, "−1/−2": {"HSE06": 4.41, "HISS": 5.0, "TASK": 3.96, "r²SCAN": 3.75}}, "passivated": {"+3/+2, which are never the lowest together in HSE06": {"HSE06": 3.96, "HISS": 4.5, "TASK": 3.48, "r²SCAN": 3.48}, "+3/+1": {"HISS": 3.25, "TASK": 1.68, "r²SCAN": 1.98}, "+2/+1, which are never the lowest together in HSE06": {"HSE06": 1.52, "HISS": 2.0, "TASK": -0.12, "r²SCAN": 0.48}, "+1/0, which are never the lowest together in HSE06": {"HSE06": 4.34, "HISS": 4.92, "TASK": 3.83, "r²SCAN": 3.61}, "+1/−1": {"HSE06": 4.24, "HISS": 4.84, "TASK": 3.69, "r²SCAN": 3.53}, "0/−1, which are never the lowest together in HSE06": {"HSE06": 4.15, "HISS": 4.76, "TASK": 3.54, "r²SCAN": 3.45}}}, "agreement_of_the_functionals": {"spread_of_the_binding_energy_at_mid-gap": "0.33 eV, or 15% of HSE06's binding energy", "all_give_the_reaction_with_the_elements_one_sign": false}, "bare_at_mid-gap_in_HSE06": [{"charge": "+2", "net_spin_moment_mu_B": 0, "atoms": [{"atom": "Hf107", "bonds_angstrom": {"O147": 2.045, "O165": 2.15, "O81": 2.157, "O151": 2.181, "O135": 2.225, "O179": 2.229, "O152": 2.391}, "iao_charge": 1.57, "iao_charge_in_the_clean_stack": 1.56}, {"atom": "Hf116", "bonds_angstrom": {"O64": 2.005, "O81": 2.097, "O156": 2.16, "O85": 2.162, "O80": 2.181, "O151": 2.19, "O131": 2.291}, "iao_charge": 1.48, "iao_charge_in_the_clean_stack": 1.47}, {"atom": "La35", "bonds_angstrom": {"O64": 2.348, "O43": 2.359, "O169": 2.438, "O194": 2.474, "O58": 2.528, "O62": 2.535, "O87": 2.603, "O206": 2.934}, "iao_charge": 1.07, "iao_charge_in_the_clean_stack": 1.14}, {"atom": "La26", "bonds_angstrom": {"O81": 2.404, "O40": 2.424, "O75": 2.473, "O47": 2.49, "O65": 2.492, "O62": 2.532, "O135": 2.577}, "iao_charge": 1.12, "iao_charge_in_the_clean_stack": 1.14}, {"atom": "La3", "bonds_angstrom": {"O37": 2.344, "O156": 2.457, "O80": 2.529, "O67": 2.535, "O56": 2.547, "O166": 2.599, "O49": 2.631}, "iao_charge": 1.16, "iao_charge_in_the_clean_stack": 1.1}, {"atom": "O38", "bonds_angstrom": {"La29": 2.335, "La23": 2.345, "La10": 2.365, "La13": 2.419}, "bond_angles_degrees": [100.9, 101.4, 102.5, 106.6, 109.0, 132.7], "iao_charge": -0.64, "iao_charge_in_the_clean_stack": -0.69}, {"atom": "La6", "bonds_angstrom": {"O207": 2.297, "O76": 2.395, "O57": 2.415, "O83": 2.452, "O41": 2.527, "O46": 2.904}, "iao_charge": 1.14, "iao_charge_in_the_clean_stack": 1.12}, {"atom": "O44", "bonds_angstrom": {"La36": 2.35, "La18": 2.454, "La13": 2.472, "La23": 2.754}, "bond_angles_degrees": [87.6, 93.8, 98.5, 101.2, 103.5, 157.2], "iao_charge": -0.74, "iao_charge_in_the_clean_stack": -0.76}], "distances_across_the_defect_angstrom": {"Hf107–Hf116": 3.39, "Hf107–La26": 3.77, "Hf116–La35": 4.06, "Hf116–La26": 4.24, "Hf107–La35": 4.37, "La35–La26": 4.7}, "new_bonds_angstrom": {"La3–O80": 2.53, "La8–O66": 3.08, "La15–O71": 2.36, "La15–O80": 2.69, "La17–O200": 2.49, "La18–O77": 2.65, "La21–O43": 2.31, "La22–O64": 3.07, "La23–O52": 2.62, "La26–O47": 2.49, "La27–O41": 2.63, "La28–O61": 3.1, "La30–O69": 2.58, "La32–O81": 2.72, "La32–O147": 2.73, "La35–O43": 2.36, "La35–O206": 2.93, "O64–Hf116": 2.0, "O81–Hf107": 2.16}, "broken_bonds_angstrom": {"La3–O38": 3.82, "La6–O44": 3.47, "La9–O52": 3.31, "La10–O77": 3.17, "La13–O41": 4.03, "La13–O69": 4.74, "La14–O47": 4.67, "La15–O200": 3.21, "La17–O64": 4.98, "La18–O37": 4.26, "La18–O38": 3.59, "La20–O43": 4.0, "La21–O81": 3.64, "La22–O80": 3.34, "La28–O64": 4.12, "La28–O71": 3.26, "La30–O43": 3.46}, "largest_move_of_a_host_atom_angstrom": {"within 5 Å": 2.42, "beyond": 1.98}, "included_correction_for_periodic_images_eV": -0.04}], "passivated_in_HSE06": [{"charge": "+3", "net_spin_moment_mu_B": 0, "atoms": [{"atom": "H211", "bonds_angstrom": {"O64": 0.98, "La22": 2.579}, "bond_angles_degrees": [111.0], "iao_charge": 0.35}, {"atom": "La3", "bonds_angstrom": {"O37": 2.33, "O156": 2.468, "O67": 2.527, "O56": 2.543, "O166": 2.571, "O80": 2.582, "O49": 2.648}, "iao_charge": 1.17, "iao_charge_in_the_clean_stack": 1.1}, {"atom": "O38", "bonds_angstrom": {"La29": 2.335, "La10": 2.359, "La23": 2.362, "La13": 2.425}, "bond_angles_degrees": [100.6, 101.1, 102.1, 105.7, 109.7, 133.4], "iao_charge": -0.64, "iao_charge_in_the_clean_stack": -0.69}, {"atom": "La6", "bonds_angstrom": {"O207": 2.293, "O76": 2.403, "O57": 2.415, "O83": 2.452, "O41": 2.526, "O46": 2.913}, "iao_charge": 1.15, "iao_charge_in_the_clean_stack": 1.12}, {"atom": "O44", "bonds_angstrom": {"La36": 2.36, "La18": 2.431, "La13": 2.473, "La23": 2.733}, "bond_angles_degrees": [87.7, 94.2, 99.1, 101.9, 103.8, 156.2], "iao_charge": -0.74, "iao_charge_in_the_clean_stack": -0.76}, {"atom": "La9", "bonds_angstrom": {"O207": 2.257, "O53": 2.404, "O168": 2.408, "O48": 2.475, "O209": 2.5, "O188": 2.516}, "iao_charge": 1.1, "iao_charge_in_the_clean_stack": 1.11}, {"atom": "O52", "bonds_angstrom": {"La34": 2.379, "La36": 2.381, "La33": 2.508, "La23": 2.591}, "bond_angles_degrees": [90.7, 93.5, 94.5, 99.1, 121.6, 138.5], "iao_charge": -0.73, "iao_charge_in_the_clean_stack": -0.74}, {"atom": "La13", "bonds_angstrom": {"O37": 2.259, "O204": 2.294, "O38": 2.425, "O76": 2.461, "O44": 2.473}, "iao_charge": 1.12, "iao_charge_in_the_clean_stack": 1.11}], "new_bonds_angstrom": {"La3–O80": 2.58, "La8–O66": 3.07, "La15–O71": 2.35, "La17–O200": 2.48, "La18–O77": 2.73, "La21–O43": 2.3, "La22–H211": 2.58, "La23–O52": 2.59, "La26–O47": 2.5, "La27–O41": 2.63, "La30–O69": 2.59, "La32–O147": 2.71, "La35–O43": 2.38, "La35–O206": 2.78, "O64–Hf116": 2.2, "O64–H211": 0.98, "O81–Hf107": 2.18, "Hf114–O210": 2.62}, "broken_bonds_angstrom": {"La3–O38": 3.78, "La6–O44": 3.5, "La9–O52": 3.34, "La13–O41": 4.01, "La13–O69": 4.77, "La14–O47": 4.64, "La15–O75": 3.22, "La15–O200": 3.31, "La17–O64": 5.08, "La18–O37": 4.28, "La18–O38": 3.59, "La20–O43": 4.01, "La21–O81": 3.53, "La22–O80": 3.47, "La28–O64": 3.96, "La28–O71": 3.27, "La30–O43": 3.51}, "largest_move_of_a_host_atom_angstrom": {"within 5 Å": 2.45, "beyond": 2.04}, "included_correction_for_periodic_images_eV": 0.17, "near_atoms_angstrom": {"O81": [-1.03, -0.03, -0.66], "Hf107": [-1.13, -0.82, 1.38], "Hf116": [-0.72, 1.99, -0.5], "O64": [1.35, 1.53, -1.09], "O62": [0.92, -1.92, -1.16], "O151": [-1.84, 1.22, 1.23], "O152": [0.71, 0.08, 2.44], "La35": [2.81, -0.42, -0.59], "O131": [0.58, 2.54, 1.26], "O135": [-1.3, -2.67, 0.17], "La26": [-1.39, -1.86, -2.26], "H211": [2.11, 2.14, -1.2], "O194": [2.31, -2.06, 1.14], "O179": [0.13, -2.47, 2.23], "Hf92": [0.74, -3.25, 0.31], "O80": [-0.52, 2.68, -2.47], "O169": [3.31, 1.11, 1.24], "O156": [-2.73, 2.41, -0.98], "La22": [1.52, 4.51, -0.35], "O166": [-4.07, 0.72, -2.88], "La3": [-2.92, 2.97, -3.38], "O67": [-3.29, 5.04, -1.98], "O56": [-1.5, 4.6, -4.71], "O37": [-3.45, 2.04, -5.44], "La29": [-3.06, -4.6, -4.21], "O49": [-5.47, 3.66, -3.45], "La10": [4.34, 5.36, -5.05], "O204": [4.45, 3.67, -6.63], "La18": [-1.08, 5.19, -7.1], "La13": [-4.32, 3.34, -7.07], "O38": [-4.43, 5.42, -5.83], "O76": [-3.18, 1.77, -8.59], "La23": [-4.58, -3.87, -7.45], "La34": [-3.82, -0.6, -8.88], "O44": [-3.12, 5.03, -8.42], "O52": [-4.05, -2.8, -9.75], "O57": [-0.93, 2.37, -10.65], "O209": [-1.22, -2.38, 10.7], "O53": [-1.44, 0.26, 11.24], "O207": [-3.24, 0.25, -11.0], "O168": [-1.29, -11.18], "La36": [-2.67, -4.65, -10.32], "La6": [-3.33, 2.54, -10.86], "O48": [-3.9, -2.76, 10.64], "La33": [4.54, -2.71, -10.43], "O188": [-4.25, 0.08, 10.93], "O41": [5.17, 2.24, -10.62], "O83": [-2.87, 2.82, 11.61], "La9": [-2.78, -1.38, 12.37], "O46": [-4.41, 5.18, -11.45]}}, {"charge": "+2", "net_spin_moment_mu_B": 1, "atoms": [{"atom": "H211", "bonds_angstrom": {"O81": 0.992}, "iao_charge": 0.32}, {"atom": "Hf107", "bonds_angstrom": {"O165": 2.089, "O147": 2.1, "O179": 2.125, "O151": 2.147, "O135": 2.165, "O152": 2.405, "O140": 2.814}, "iao_charge": 1.32, "iao_charge_in_the_clean_stack": 1.56}, {"atom": "La3", "bonds_angstrom": {"O37": 2.38, "O156": 2.457, "O49": 2.503, "O56": 2.535, "O166": 2.535, "O80": 2.558, "O67": 2.598}, "iao_charge": 1.14, "iao_charge_in_the_clean_stack": 1.1}, {"atom": "O38", "bonds_angstrom": {"La29": 2.327, "La23": 2.331, "La10": 2.391, "La13": 2.407}, "bond_angles_degrees": [101.3, 101.8, 104.6, 105.9, 112.7, 128.4], "iao_charge": -0.64, "iao_charge_in_the_clean_stack": -0.69}, {"atom": "La9", "bonds_angstrom": {"O207": 2.266, "O168": 2.402, "O53": 2.406, "O48": 2.466, "O188": 2.5, "O209": 2.51}, "iao_charge": 1.09, "iao_charge_in_the_clean_stack": 1.11}, {"atom": "O52", "bonds_angstrom": {"La36": 2.378, "La34": 2.386, "La33": 2.518, "La23": 2.627}, "bond_angles_degrees": [91.2, 91.4, 93.1, 99.4, 122.6, 137.6], "iao_charge": -0.74, "iao_charge_in_the_clean_stack": -0.74}, {"atom": "La13", "bonds_angstrom": {"O37": 2.227, "O204": 2.275, "O38": 2.407, "O76": 2.496, "O44": 2.572}, "iao_charge": 1.12, "iao_charge_in_the_clean_stack": 1.11}, {"atom": "O41", "bonds_angstrom": {"La25": 2.351, "La31": 2.506, "La6": 2.519, "La27": 2.686}, "bond_angles_degrees": [88.2, 94.2, 103.3, 107.0, 107.5, 147.3], "iao_charge": -0.76, "iao_charge_in_the_clean_stack": -0.76}], "new_bonds_angstrom": {"La3–O80": 2.56, "La8–O66": 3.12, "La15–O71": 2.29, "La15–O80": 2.52, "La17–O200": 2.41, "La21–O43": 2.31, "La22–O64": 2.94, "La22–O193": 2.7, "La23–O52": 2.63, "La25–O54": 3.11, "La26–O47": 2.49, "La27–O41": 2.69, "La28–O61": 3.05, "La30–O69": 2.49, "La32–O81": 2.85, "La32–O147": 2.83, "La35–O43": 2.35, "La35–O206": 3.04, "O64–Hf116": 1.99, "O81–H211": 0.99, "Hf107–O140": 2.81}, "broken_bonds_angstrom": {"La3–O38": 3.97, "La9–O52": 3.29, "La13–O41": 3.94, "La13–O69": 4.68, "La14–O47": 4.57, "La15–O200": 3.41, "La17–O43": 3.52, "La17–O64": 5.31, "La18–O37": 4.12, "La18–O38": 3.51, "La20–O43": 4.05, "La22–O80": 3.25, "La22–O134": 3.2, "La28–O64": 4.11, "La28–O71": 3.68, "La30–O43": 3.59}, "largest_move_of_a_host_atom_angstrom": {"within 5 Å": 2.56, "beyond": 2.08}, "hirshfeld_spins": {"Hf107": 0.41, "Hf92": 0.09, "La35": 0.06}, "hyperfine_couplings_MHz": [{"atom": "Hf107", "isotope": "Hf-177", "isotropic": 248.7, "principal_values": [229.2, 235.8, 280.9]}, {"atom": "O81", "isotope": "O-17", "isotropic": -30.7, "principal_values": [-45.7, -23.2, -23.1]}, {"atom": "H211", "isotope": "H-1", "isotropic": -7.0, "principal_values": [-22.7, -20.7, 22.4]}, {"atom": "Hf92", "isotope": "Hf-177", "isotropic": 3.1, "principal_values": [-0.3, 1.3, 8.2]}], "localised_orbitals": [{"eV": 2.99, "spin": "up", "filling": 1.0, "share_on_the_near_atoms": 0.78, "largest_shares": {"Hf107": 0.3, "H211": 0.2, "Hf92": 0.05, "O62": 0.04}}], "included_correction_for_periodic_images_eV": -0.05}, {"charge": "+1", "net_spin_moment_mu_B": 0, "atoms": [{"atom": "H211", "bonds_angstrom": {"Hf107": 2.057, "Hf116": 2.113, "La35": 2.593}, "bond_angles_degrees": [112.3, 113.4, 132.1], "iao_charge": -0.29}, {"atom": "La13", "bonds_angstrom": {"O204": 2.283, "O37": 2.382, "O76": 2.462, "O69": 2.476, "O38": 2.527, "O44": 2.694}, "iao_charge": 1.08, "iao_charge_in_the_clean_stack": 1.11}, {"atom": "O41", "bonds_angstrom": {"La25": 2.377, "La6": 2.506, "La31": 2.521, "La27": 2.643}, "bond_angles_degrees": [87.1, 98.2, 100.1, 106.1, 112.0, 149.0], "iao_charge": -0.77, "iao_charge_in_the_clean_stack": -0.76}, {"atom": "La14", "bonds_angstrom": {"O181": 2.286, "O57": 2.359, "O79": 2.368, "O76": 2.414, "O197": 2.459}, "iao_charge": 1.1, "iao_charge_in_the_clean_stack": 1.14}, {"atom": "O47", "bonds_angstrom": {"La2": 2.344, "La21": 2.365, "La26": 2.594, "La4": 2.69}, "bond_angles_degrees": [91.7, 93.9, 97.3, 98.2, 121.6, 142.0], "iao_charge": -0.76, "iao_charge_in_the_clean_stack": -0.78}], "new_bonds_angstrom": {"La26–O47": 2.59, "La27–O41": 2.64, "La35–H211": 2.59, "Hf107–H211": 2.06, "Hf116–H211": 2.11}, "broken_bonds_angstrom": {"La13–O41": 3.91, "La14–O47": 4.21}, "largest_move_of_a_host_atom_angstrom": {"within 5 Å": 1.02, "beyond": 0.85}, "included_correction_for_periodic_images_eV": 0.03}, {"charge": "0", "net_spin_moment_mu_B": 1, "atoms": [{"atom": "H211", "bonds_angstrom": {"Hf107": 2.047, "Hf116": 2.061, "La35": 2.556}, "bond_angles_degrees": [108.8, 115.8, 131.6], "iao_charge": -0.27}, {"atom": "Hf107", "bonds_angstrom": {"H211": 2.047, "O147": 2.123, "O151": 2.172, "O165": 2.176, "O135": 2.196, "O179": 2.247, "O152": 2.375}, "iao_charge": 1.27, "iao_charge_in_the_clean_stack": 1.56}, {"atom": "La13", "bonds_angstrom": {"O204": 2.285, "O37": 2.37, "O69": 2.46, "O76": 2.469, "O38": 2.517, "O44": 2.716}, "iao_charge": 1.07, "iao_charge_in_the_clean_stack": 1.11}, {"atom": "O41", "bonds_angstrom": {"La25": 2.38, "La6": 2.508, "La31": 2.528, "La27": 2.64}, "bond_angles_degrees": [87.1, 99.0, 99.7, 106.0, 112.5, 149.0], "iao_charge": -0.77, "iao_charge_in_the_clean_stack": -0.76}, {"atom": "La14", "bonds_angstrom": {"O181": 2.291, "O57": 2.366, "O79": 2.368, "O76": 2.416, "O197": 2.456}, "iao_charge": 1.1, "iao_charge_in_the_clean_stack": 1.14}, {"atom": "O47", "bonds_angstrom": {"La2": 2.304, "La21": 2.367, "La4": 2.665, "La26": 2.762}, "bond_angles_degrees": [89.4, 92.8, 93.6, 98.5, 121.3, 143.9], "iao_charge": -0.76, "iao_charge_in_the_clean_stack": -0.78}, {"atom": "La18", "bonds_angstrom": {"O51": 2.328, "O44": 2.382, "O181": 2.399, "O66": 2.438, "O56": 2.617, "O38": 2.959}, "iao_charge": 1.12, "iao_charge_in_the_clean_stack": 1.14}, {"atom": "O37", "bonds_angstrom": {"La3": 2.262, "La4": 2.346, "La13": 2.37}, "bond_angles_degrees": [103.0, 104.1, 107.8], "iao_charge": -0.7, "iao_charge_in_the_clean_stack": -0.7}], "new_bonds_angstrom": {"La26–O47": 2.76, "La27–O41": 2.64, "La32–O147": 2.93, "La35–H211": 2.56, "Hf107–H211": 2.05, "Hf116–H211": 2.06}, "broken_bonds_angstrom": {"La13–O41": 3.94, "La14–O47": 4.07, "La18–O37": 3.41}, "largest_move_of_a_host_atom_angstrom": {"within 5 Å": 0.92, "beyond": 0.85}, "hirshfeld_spins": {"Hf107": 0.4, "La26": 0.1, "Hf116": 0.09, "La32": 0.09}, "hyperfine_couplings_MHz": [{"atom": "La32", "isotope": "La-139", "isotropic": 35.3, "principal_values": [28.0, 28.9, 49.0]}, {"atom": "La26", "isotope": "La-139", "isotropic": 24.0, "principal_values": [15.2, 19.5, 37.1]}, {"atom": "Hf107", "isotope": "Hf-177", "isotropic": 6.8, "principal_values": [-7.1, 2.7, 24.9]}, {"atom": "H211", "isotope": "H-1", "isotropic": -14.8, "principal_values": [-24.1, -17.0, -3.3]}], "localised_orbitals": [{"eV": 3.42, "spin": "up", "filling": 1.0, "share_on_the_near_atoms": 0.78, "largest_shares": {"Hf107": 0.3, "H211": 0.12, "O151": 0.08, "O81": 0.06}}], "included_correction_for_periodic_images_eV": 0.0}, {"charge": "−1", "net_spin_moment_mu_B": 0, "atoms": [{"atom": "H211", "bonds_angstrom": {"Hf107": 2.011, "Hf116": 2.041, "La35": 2.412}, "bond_angles_degrees": [104.2, 115.0, 137.7], "iao_charge": -0.24}, {"atom": "La13", "bonds_angstrom": {"O204": 2.284, "O37": 2.316, "O69": 2.461, "O76": 2.516, "O38": 2.564, "O44": 2.607}, "iao_charge": 1.05, "iao_charge_in_the_clean_stack": 1.11}, {"atom": "O41", "bonds_angstrom": {"La25": 2.348, "La31": 2.513, "La6": 2.555, "La27": 2.743}, "bond_angles_degrees": [85.9, 97.1, 100.5, 107.4, 111.0, 148.9], "iao_charge": -0.78, "iao_charge_in_the_clean_stack": -0.76}, {"atom": "La32", "bonds_angstrom": {"O65": 2.413, "O156": 2.442, "O149": 2.452, "O87": 2.453, "O166": 2.506, "O206": 2.804, "O147": 2.862}, "iao_charge": 0.98, "iao_charge_in_the_clean_stack": 1.08}, {"atom": "O151", "bonds_angstrom": {"Hf124": 2.023, "Hf116": 2.115, "Hf107": 2.163, "Hf95": 2.786}, "bond_angles_degrees": [82.7, 91.9, 96.7, 108.5, 136.6, 148.6], "iao_charge": -0.74, "iao_charge_in_the_clean_stack": -0.79}], "new_bonds_angstrom": {"La3–O81": 3.1, "La32–O147": 2.86, "La35–O80": 2.85, "La35–H211": 2.41, "Hf95–O151": 2.79, "Hf107–H211": 2.01, "Hf116–H211": 2.04}, "broken_bonds_angstrom": {"La13–O41": 3.79, "La32–O151": 3.22}, "largest_move_of_a_host_atom_angstrom": {"within 5 Å": 0.49, "beyond": 0.74}, "localised_orbitals": [{"eV": 3.4, "spin": "both", "filling": 1.0, "share_on_the_near_atoms": 0.76, "largest_shares": {"Hf107": 0.2, "Hf116": 0.15, "H211": 0.12, "La26": 0.11}}], "included_correction_for_periodic_images_eV": 0.03}], "hydrogen's_vibrations_in_r²SCAN": {"charge": "+3", "harmonic_modes_of_its_H_with_all_other_atoms_held_per_cm": [732, 1103, 3179], "their_zero_point_energy_eV": {"H": 0.311, "D": 0.22}}, "higher_forms_with_the_passivant": {"charge +3": {"HSE06": [{"eV_higher": 0.19, "net_spin_moment_mu_B": 0, "new_bonds_angstrom": {"La3–O80": 2.56, "La8–O66": 3.05, "La15–O71": 2.35, "La15–O80": 2.67, "La17–O200": 2.43, "La21–O43": 2.31, "La22–O64": 3.13, "La22–O193": 3.07, "La23–O52": 2.6, "La26–O47": 2.42, "La26–H211": 2.44, "La27–O41": 2.62, "La30–O69": 2.56, "La32–O147": 2.76, "La35–O43": 2.36, "La35–O206": 2.86, "O64–Hf116": 2.0, "O81–Hf107": 2.26, "O81–H211": 1.01}, "broken_bonds_angstrom": {"La3–O38": 3.89, "La9–O52": 3.31, "La13–O41": 4.03, "La13–O69": 4.73, "La14–O47": 4.76, "La15–O200": 3.32, "La17–O43": 3.23, "La17–O64": 5.01, "La18–O37": 4.29, "La18–O38": 3.63, "La20–O43": 4.01, "La21–O81": 3.49, "La22–O80": 3.35, "La28–O64": 4.13, "La28–O71": 3.32, "La30–O43": 3.46}}, {"eV_higher": 0.24, "net_spin_moment_mu_B": 0, "new_bonds_angstrom": {"La8–O66": 3.05, "La15–O71": 2.37, "La15–O80": 2.62, "La17–O200": 2.49, "La18–O77": 2.7, "La20–O68": 3.01, "La21–O43": 2.35, "La23–O52": 2.61, "La26–O47": 2.54, "La27–O41": 2.65, "La32–O81": 2.65, "La32–O147": 2.9, "La35–O43": 2.39, "La35–O206": 2.65, "O64–Hf116": 2.1, "O64–H211": 0.98, "Hf107–O140": 2.29}, "broken_bonds_angstrom": {"La3–O38": 3.52, "La3–O166": 3.35, "La9–O52": 3.3, "La10–O77": 3.18, "La13–O41": 3.99, "La13–O69": 3.8, "La14–O47": 4.44, "La15–O75": 3.17, "La15–O200": 3.29, "La17–O64": 4.55, "La18–O37": 4.16, "La18–O38": 3.48, "La20–O43": 4.06, "La28–O64": 4.61, "La30–O43": 3.66, "Hf119–O140": 2.87}}], "r²SCAN": [{"eV_higher": 0.19, "net_spin_moment_mu_B": 0, "new_bonds_angstrom": {"La3–O80": 2.59, "La8–O66": 2.99, "La15–O71": 2.43, "La15–O80": 2.65, "La17–O200": 2.5, "La18–O77": 2.76, "La20–O68": 3.09, "La21–O43": 2.34, "La22–O64": 3.13, "La22–O193": 3.02, "La23–O52": 2.7, "La25–O54": 3.13, "La26–O47": 2.44, "La26–H211": 2.45, "La27–O41": 2.67, "La30–O69": 2.56, "La32–O147": 2.75, "La35–O43": 2.39, "La35–O206": 2.86, "O64–Hf116": 2.01, "O81–Hf107": 2.27, "O81–H211": 1.01}, "broken_bonds_angstrom": {"La2–O40": 3.3, "La3–O38": 3.9, "La8–O204": 3.82, "La9–O52": 3.17, "La13–O41": 3.95, "La13–O69": 4.67, "La14–O47": 4.74, "La15–O200": 3.23, "La17–O64": 4.94, "La18–O37": 4.22, "La18–O38": 3.6, "La20–O43": 3.93, "La21–O81": 3.5, "La22–O80": 3.3, "La28–O64": 4.1, "La30–O43": 3.35}}, {"eV_higher": 0.34, "net_spin_moment_mu_B": 0, "new_bonds_angstrom": {"La8–O66": 3.04, "La15–O71": 2.45, "La15–O80": 2.61, "La17–O200": 2.57, "La18–O77": 2.76, "La20–O68": 2.96, "La21–O43": 2.42, "La23–O52": 2.71, "La26–O47": 2.57, "La27–O41": 2.69, "La32–O81": 2.66, "La32–O147": 2.87, "La35–O43": 2.43, "La35–O206": 2.65, "O64–Hf116": 2.11, "O64–H211": 0.99, "Hf107–O140": 2.32}, "broken_bonds_angstrom": {"La2–O40": 3.31, "La3–O38": 3.54, "La3–O166": 3.28, "La8–O204": 3.64, "La9–O52": 3.17, "La10–O77": 3.15, "La13–O41": 3.91, "La13–O69": 3.59, "La14–O47": 4.38, "La15–O200": 3.22, "La17–O64": 4.53, "La18–O37": 4.0, "La18–O38": 3.42, "La20–O43": 3.91, "La28–O64": 4.58, "La30–O43": 3.53, "Hf119–O140": 2.84}}, {"eV_higher": 0.5, "net_spin_moment_mu_B": 0, "new_bonds_angstrom": {"La3–O80": 2.56, "La8–O66": 3.1, "La15–O71": 2.47, "La15–O80": 2.62, "La17–O200": 2.57, "La21–O43": 2.5, "La22–O193": 2.91, "La23–O52": 2.71, "La26–O47": 2.49, "La26–H211": 2.44, "La27–O41": 2.63, "La32–O81": 2.86, "La32–O147": 2.78, "La35–O43": 2.48, "La35–O206": 2.85, "O64–Hf116": 2.01, "O81–H211": 0.98, "Hf107–O140": 2.32}, "broken_bonds_angstrom": {"La2–O40": 3.29, "La3–O38": 3.85, "La3–O166": 3.24, "La8–O204": 3.74, "La9–O52": 3.18, "La13–O41": 4.03, "La14–O47": 4.51, "La15–O200": 3.26, "La17–O64": 4.91, "La18–O37": 3.76, "La18–O38": 3.27, "La20–O43": 3.71, "La22–O80": 3.2, "La28–O64": 4.17, "La30–O43": 3.36}}, {"eV_higher": 0.63, "net_spin_moment_mu_B": 0, "new_bonds_angstrom": {"La3–O80": 2.52, "La8–O66": 3.03, "La15–O71": 2.47, "La17–O200": 2.6, "La18–O77": 2.71, "La20–O68": 3.07, "La21–O43": 2.34, "La22–O64": 3.07, "La26–O47": 2.49, "La27–O41": 2.67, "La28–O61": 2.97, "La30–O69": 2.56, "La32–O81": 2.76, "La32–O147": 2.71, "La35–O43": 2.43, "La35–O206": 2.97, "O64–Hf116": 2.01, "O81–Hf107": 2.16, "O151–H211": 0.98}, "broken_bonds_angstrom": {"La3–O38": 3.81, "La8–O204": 3.73, "La13–O41": 3.94, "La13–O69": 4.67, "La14–O47": 4.63, "La17–O64": 4.87, "La18–O37": 4.16, "La18–O38": 3.54, "La20–O43": 3.87, "La21–O81": 3.76, "La22–O80": 3.4, "La28–O64": 4.01, "La30–O43": 3.34, "La32–O151": 3.24}}, {"eV_higher": 1.09, "net_spin_moment_mu_B": 0, "new_bonds_angstrom": {"La21–O62": 2.78, "La22–O193": 3.15, "La23–O52": 2.62, "La26–O47": 2.63, "La26–O64": 2.43, "La27–O41": 2.7, "La32–O81": 2.61, "La32–O147": 2.85, "La35–O43": 2.6, "La35–O206": 2.8, "O58–Hf92": 2.14, "O62–Hf116": 2.12, "O62–H211": 0.98, "Hf107–O140": 2.33}, "broken_bonds_angstrom": {"La3–O38": 3.6, "La8–O204": 3.49, "La9–O52": 3.34, "La13–O41": 3.8, "La14–O47": 4.07, "La17–O62": 4.68, "La20–O43": 3.47, "La26–O62": 3.8, "La28–O64": 4.46, "La30–O58": 3.59, "O62–Hf92": 4.01, "Hf92–O134": 3.16, "Hf119–O140": 2.86, "Hf128–O135": 3.68}}, {"eV_higher": 1.15, "net_spin_moment_mu_B": 0, "new_bonds_angstrom": {"La15–O80": 3.07, "La26–O47": 2.39, "La26–H211": 2.44, "La27–O41": 2.63, "La35–O206": 2.8, "La35–H211": 2.62, "O81–H211": 1.03, "Hf114–O210": 2.68}, "broken_bonds_angstrom": {"La13–O41": 3.86, "La14–O47": 4.51, "La18–O37": 3.41}}, {"eV_higher": 1.64, "net_spin_moment_mu_B": 0, "new_bonds_angstrom": {"La26–O47": 2.42, "La35–O81": 2.99, "Hf107–O140": 2.21, "O135–H211": 0.98}, "broken_bonds_angstrom": {"La14–O47": 4.3, "Hf119–O140": 2.92}}, {"eV_higher": 2.01, "net_spin_moment_mu_B": 0, "new_bonds_angstrom": {"La15–O80": 3.13, "La26–O47": 2.46, "La32–H211": 2.53, "La35–O81": 2.85, "Hf107–O140": 2.1, "Hf107–H211": 2.22, "O151–H211": 1.03}, "broken_bonds_angstrom": {"La14–O47": 4.29, "Hf119–O140": 2.86}}]}, "charge +2": {"HSE06": [{"eV_higher": 0.5, "net_spin_moment_mu_B": 1, "new_bonds_angstrom": {"La26–O47": 2.62, "La26–H211": 2.77, "La27–O41": 2.64, "La35–H211": 2.44, "O64–H211": 0.97, "Hf114–O210": 2.67}, "broken_bonds_angstrom": {"La13–O41": 3.93, "La14–O47": 4.18, "La18–O37": 3.41}}], "r²SCAN": [{"eV_higher": 0.16, "net_spin_moment_mu_B": 1, "new_bonds_angstrom": {"La15–O80": 3.1, "La26–O47": 2.65, "La26–H211": 2.8, "La27–O41": 2.68, "La35–O206": 2.79, "La35–H211": 2.49, "O64–H211": 0.97, "Hf114–O210": 2.64}, "broken_bonds_angstrom": {"La13–O41": 3.87, "La14–O47": 4.12, "La18–O37": 3.36}}, {"eV_higher": 0.21, "net_spin_moment_mu_B": 1, "new_bonds_angstrom": {"La26–O47": 2.62, "La27–O41": 2.66, "La32–H211": 2.65, "La35–O206": 3.09, "O81–H211": 0.99}, "broken_bonds_angstrom": {"La13–O41": 3.86, "La14–O47": 4.27}}, {"eV_higher": 0.39, "net_spin_moment_mu_B": 1, "new_bonds_angstrom": {"La26–O47": 2.5, "La27–O41": 2.65, "La35–O206": 2.95, "O81–H211": 1.01}, "broken_bonds_angstrom": {"La13–O41": 3.85, "La14–O47": 4.37, "La18–O37": 3.38}}, {"eV_higher": 0.53, "net_spin_moment_mu_B": 1, "new_bonds_angstrom": {"La26–O47": 2.49, "La26–H211": 2.57, "La27–O41": 2.66, "La35–O206": 2.77, "La35–H211": 2.52, "O62–H211": 1.0}, "broken_bonds_angstrom": {"La13–O41": 3.82, "La14–O47": 4.25, "La18–O37": 3.34}}, {"eV_higher": 1.21, "net_spin_moment_mu_B": 1, "new_bonds_angstrom": {"La15–O80": 3.1, "La26–O47": 2.55, "La27–O41": 2.65, "Hf107–O140": 2.18, "O151–H211": 0.99}, "broken_bonds_angstrom": {"La13–O41": 3.85, "La14–O47": 4.17, "La18–O37": 3.35, "La32–O151": 3.18, "Hf119–O140": 2.84, "Hf130–O152": 2.87}}]}, "charge +1": {"r²SCAN": [{"eV_higher": 0.03, "net_spin_moment_mu_B": 0, "new_bonds_angstrom": {"La3–O80": 2.4, "La15–O71": 2.62, "La15–O80": 2.52, "La17–O200": 2.87, "La21–O43": 2.48, "La22–O64": 2.78, "La23–O52": 3.12, "La26–O47": 2.61, "La27–O41": 2.61, "La32–O81": 2.83, "La35–O43": 2.54, "La35–O206": 3.03, "La35–H211": 2.76, "O64–Hf116": 2.04, "Hf107–H211": 1.93, "Hf116–H211": 2.13}, "broken_bonds_angstrom": {"La3–O38": 3.83, "La3–O166": 3.55, "La8–O204": 3.47, "La13–O41": 4.09, "La14–O47": 4.28, "La17–O64": 5.01, "La18–O37": 3.72, "La20–O43": 3.75, "La28–O64": 3.94, "La30–O43": 3.58}}, {"eV_higher": 0.19, "net_spin_moment_mu_B": 0, "new_bonds_angstrom": {"La3–O80": 2.5, "La15–O80": 2.49, "La22–O64": 2.85, "La22–O193": 3.08, "La23–O52": 2.72, "La26–O47": 2.62, "La27–O41": 2.63, "La32–O81": 2.82, "La35–O206": 3.01, "La35–H211": 2.7, "O64–Hf116": 2.06, "Hf107–H211": 1.95, "Hf116–H211": 2.13}, "broken_bonds_angstrom": {"La3–O38": 3.78, "La3–O166": 3.19, "La8–O204": 3.44, "La9–O52": 3.19, "La13–O41": 3.97, "La14–O47": 4.2, "La17–O64": 4.98, "La18–O37": 3.43, "La23–O44": 3.18, "La28–O64": 3.98}}, {"eV_higher": 2.48, "net_spin_moment_mu_B": 0, "new_bonds_angstrom": {"La32–H211": 2.7, "O81–H211": 1.01}}, {"eV_higher": 2.52, "net_spin_moment_mu_B": 0, "new_bonds_angstrom": {"La26–O47": 2.88, "La27–O41": 2.7, "La32–H211": 2.66, "O81–H211": 1.0}, "broken_bonds_angstrom": {"La13–O41": 3.84, "La14–O47": 4.0}}, {"eV_higher": 2.6, "net_spin_moment_mu_B": 0, "new_bonds_angstrom": {"La26–H211": 2.75, "La35–O206": 2.99, "La35–H211": 2.5, "O64–H211": 0.98}}, {"eV_higher": 3.11, "net_spin_moment_mu_B": 0, "new_bonds_angstrom": {"La26–O47": 2.56, "La27–O41": 2.66, "La35–O80": 2.8, "Hf128–H211": 2.33, "O135–H211": 0.99}, "broken_bonds_angstrom": {"La13–O41": 3.89, "La14–O47": 4.17, "La18–O37": 3.39}}, {"eV_higher": 3.56, "net_spin_moment_mu_B": 0, "new_bonds_angstrom": {"O151–H211": 1.01}, "broken_bonds_angstrom": {"La32–O151": 3.45}}]}, "charge 0": {"r²SCAN": [{"eV_higher": 0.08, "net_spin_moment_mu_B": 1, "new_bonds_angstrom": {"La26–O47": 3.05, "La35–H211": 2.57, "Hf107–H211": 2.05, "Hf116–H211": 2.1}, "broken_bonds_angstrom": {"La14–O47": 3.72}}, {"eV_higher": 2.4, "net_spin_moment_mu_B": 1, "new_bonds_angstrom": {"La21–H211": 2.55, "La32–O147": 2.86, "La35–O206": 3.03, "La35–H211": 2.5, "O64–H211": 0.98}}, {"eV_higher": 2.56, "net_spin_moment_mu_B": 1, "new_bonds_angstrom": {"O80–H211": 0.97}}, {"eV_higher": 3.1, "net_spin_moment_mu_B": 1, "new_bonds_angstrom": {"La35–O80": 2.82, "O151–H211": 1.02}, "broken_bonds_angstrom": {"La32–O151": 3.53, "Hf116–O131": 3.01}}]}, "charge −1": {"r²SCAN": [{"eV_higher": 2.62, "net_spin_moment_mu_B": 0, "new_bonds_angstrom": {"La3–O81": 2.98, "La15–O71": 3.04, "La32–O147": 2.82, "O80–H211": 0.97, "Hf95–O151": 2.8}, "broken_bonds_angstrom": {"La26–O75": 3.19}}, {"eV_higher": 2.81, "net_spin_moment_mu_B": 0, "new_bonds_angstrom": {"La3–O81": 2.83, "La15–O71": 2.99, "La17–H211": 2.41, "La32–O147": 2.81, "La35–O80": 2.69, "O62–H211": 1.01}, "broken_bonds_angstrom": {"La26–O75": 3.18, "La30–O158": 3.48, "Hf106–O172": 2.93}}, {"eV_higher": 3.18, "net_spin_moment_mu_B": 0, "new_bonds_angstrom": {"La3–O81": 2.91, "La32–O147": 2.87, "La35–O80": 2.7, "O151–H211": 1.02}, "broken_bonds_angstrom": {"La30–O158": 3.49, "La32–O151": 3.58, "Hf116–O131": 3.07}}]}}, "run_times": ["r²SCAN relaxation in our DFT code (210 atoms): 86 s on 16 vCPUs (AMD EPYC).", "search of the defect's forms with the learned potential PET-MAD, 6 runs (209 to 211 atoms): 176 to 386 s each on 16 vCPUs (AMD EPYC, Intel Xeon).", "r²SCAN single point with a search for lower states in our DFT code (210 atoms): 409 s on 16 vCPUs (AMD EPYC).", "r²SCAN rough single points on the proposed forms in our DFT code, 8 runs (209 to 211 atoms): 192 to 483 s each on 16 vCPUs (AMD EPYC 9755, Intel Xeon, Intel Xeon 6975P-C).", "r²SCAN relaxation in our DFT code, 111 runs (209 to 211 atoms): 12 to 45 s each on one H100.", "relaxations with a learned potential, and not DFT, 25 runs (209 to 211 atoms): 4 to 20 s each on one shared H100.", "r²SCAN single point with a search for lower states in our DFT code, 22 runs (209 to 211 atoms): 16 to 32 s each on one H100.", "HSE06 relaxation in our DFT code (210 atoms): 26 s on one H200.", "HSE06 single point with a search for lower states in our DFT code (210 atoms): 53 s on one H200.", "HSE06 relaxation in our DFT code, 19 runs (209 to 211 atoms): 21 to 72 s each on one H100.", "HSE06 single point with a search for lower states in our DFT code, 15 runs (209 to 211 atoms): 55 to 83 s each on one H100.", "HISS single point with a search for lower states in our DFT code, 10 runs (209 to 210 atoms): 69 to 111 s each on one H100.", "HISS single point with a search for lower states in our DFT code (210 atoms): 81 s on one H200.", "TASK single point with a search for lower states in our DFT code, 10 runs (209 to 210 atoms): 17 to 34 s each on one H100.", "TASK single point with a search for lower states in our DFT code (210 atoms): 364 s on 16 vCPUs (AMD EPYC).", "r²SCAN displacements of hydrogen in our DFT code (210 atoms): 516 s on 16 vCPUs (AMD EPYC 9755)."]}